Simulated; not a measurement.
{"material": "Im-3m Mo(110) on I-4 Ni₃P(110)", "family": "joints between two conductors", "design": {"substrate": "Ni3P", "film": "Mo", "fit": 1}, "method": "One abrupt interface between two stoichiometric slabs in vacuum, at 0 K, with the film strained to the substrate. Indices are on the axes of each space group's standard setting. Each crystal was relaxed beforehand in r²SCAN+rVV10 in VASP. The learned potential PET-MAD ranked its faces and endings, and with D3 chose the arrangement, and but for magnetic metals and some other magnets set the film's thinning and inner displacements and each slab's far face, which DFT holds as they are. r²SCAN+rVV10 in our DFT code (PAW, 480 eV, dipole correction) relaxed up to 6 Å on each side of the interface, and the same atoms of each slab alone, for up to three pairs of endings. The values are those of the pair with the highest work of separation less the cost of its two cuts, which is the potential's less what the bare slabs gain in DFT.", "check_against_measurements": {"summary": "The works were compared with published values for 30 pairs. The 6 pairs of solid elements, whose values rest on estimated surface energies, were 0.27 J/m² off (root mean square), but the 24 of a metal on a carbide, nitride or boride, mostly measured as liquid drops and then raised by 28% (the median by which the solid metals' calculated surface energies exceed their liquids' measured surface tensions), were 1.3 J/m² too high on average, and their differences hardly beat predicting none (1.15 against 1.26 J/m²). The work functions of 41 faces, nearly all of elements, were 0.31 eV off, and 0.11 eV too low on average. Works between other compounds, and the distance, are unchecked. About a fifth of the library was added after this comparison: most of its magnets, ordered alloys and semimetals, every crystal of over 24 atoms, and those with Pr, Nd or a noble gas.", "properties": {"work of separation": {"bar": "missed, with an error in a change of 1.18 J/m², against a bar of 0.45 and 1.44 for predicting no change", "least_change_taken_as_resolved": "1.45 J/m²"}, "contact potential": {"bar": "missed, with an error in a change of 0.41 eV, against a bar of 0.30 and 0.82 for predicting no change", "least_change_taken_as_resolved": "0.45 eV"}}}, "warnings": ["Nothing tests how far the two crystals would react in time, or whether this interface could be grown. Other faces, endings or oxygen contents can give very different values."], "substrate": {"formula": "Ni3P", "space_group": "I-4", "lattice_lengths_A": [8.844, 8.844, 4.317], "face": "(110)", "cells_in_the_ending": 1, "outer_planes_before_relaxing": "Ni₂, NiP at 0.4 Å, P at 1.0 Å, Ni at 1.3 Å", "on_the_relaxed_bare_face": "each element's outermost atom lies at a depth of 0.0 Å for Ni and 0.2 Å for P", "bare_work_function_eV": 4.89}, "film": {"formula": "Mo", "space_group": "Im-3m", "lattice_lengths_A": [3.149, 3.149, 3.149], "face": "(110)", "cells_in_the_ending": 1, "outer_planes_before_relaxing": "Mo, Mo at 2.2 Å", "note": "The lattice lengths are the unstrained crystal's, and the bare levels the strained film's.", "bare_work_function_eV": 4.8}, "fit": "8 cells of Mo(110) on 2 of Ni₃P(110), with [1-10] along [001], in 54.0 Å² and 112 atoms; the film is strained by −0.7% and −3.1% in the plane and +1.4% along its normal", "values": {"work_of_separation_J_per_m2": 4.03, "shortest_distance_across_A": 2.38, "contact_potential_eV": -0.09}, "standard_errors": {}, "definitions": {"work_of_separation_J_per_m2": "The energy to part the interface into two relaxed slabs, with the film still strained.", "shortest_distance_across_A": "The shortest distance between an atom of the substrate and one of the film.", "contact_potential_eV": "The film's work function less the substrate's, on the bare faces that join."}, "search": ["the learned potential PET-MAD, with D3's dispersion, relaxed 32 placings, and has a work of separation of 4.47 J/m² for this one", "Ni₃P ends, before relaxing and in one cell of its face, in Ni₂, NiP at 0.4 Å, P at 1.0 Å, Ni at 1.3 Å"], "other_endings": [], "bonding": "shortest distance across 2.38 Å (Mo–Ni, the film's atom first); contacts within 1.17 times their covalent radii and 0.7 Å of both atoms' shortest: Mo–Ni 38.9 per nm² at 2.38–3.15 Å, Mo–P 13.0 per nm² at 2.52–2.91 Å", "structure": {"cell_A": [[4.317, 0.0, 0.0], [0.0, 12.508, 0.0], [0.0, 0.0, 38.4]], "symbols": "Ni Ni P Ni P Ni Ni Ni Ni Ni Ni P Ni P Ni Ni Ni Ni P Ni P Ni Ni Ni Ni Ni Ni P Ni P Ni Ni Ni Ni P Ni P Ni Ni Ni Ni Ni Ni P Ni P Ni Ni Ni Ni P Ni P Ni Ni Ni Ni Ni Ni P Ni P Ni Ni Mo Mo Mo Mo Mo Mo Mo Mo Mo Mo Mo Mo Mo Mo Mo Mo Mo Mo Mo Mo Mo Mo Mo Mo Mo Mo Mo Mo Mo Mo Mo Mo Mo Mo Mo Mo Mo Mo Mo Mo Mo Mo Mo Mo Mo Mo Mo Mo", "substrate_atoms": 64, "positions_from_the_learned_potential_A": [[3.35, 5.36, 7.22], [0.02, 2.96, 7.26], [1.19, 4.74, 7.39], [3.26, 0.66, 7.5], [1.12, 1.2, 7.81], [2.26, 3.03, 8.29], [2.17, 5.59, 9.28], [4.3, 4.32, 9.34], [4.31, 1.93, 9.65], [2.14, 0.71, 9.78], [2.2, 3.34, 10.68], [0.99, 5.22, 11.01], [3.16, 5.62, 11.59], [1.16, 1.64, 11.54], [4.3, 3.45, 11.9], [3.34, 1.04, 11.96], [1.18, 5.22, 13.25], [2.15, 2.81, 13.26], [3.32, 4.63, 13.63], [1.02, 0.64, 13.68], [3.16, 1.07, 14.24], [0.05, 2.93, 14.49], [4.28, 5.59, 15.37], [2.09, 4.33, 15.47], [2.14, 2.0, 15.87], [0.01, 0.76, 16.01], [0.05, 3.35, 16.83], [3.14, 5.16, 17.21], [0.92, 5.61, 17.73], [3.53, 1.71, 17.91], [2.14, 3.47, 17.99], [1.45, 0.93, 17.98], [1.19, 11.62, 7.22], [2.18, 9.21, 7.26], [3.35, 10.99, 7.39], [1.1, 6.92, 7.5], [3.28, 7.45, 7.81], [0.1, 9.29, 8.29], [0.01, 11.84, 9.28], [2.14, 10.58, 9.34], [2.15, 8.19, 9.65], [4.3, 6.96, 9.78], [0.04, 9.59, 10.68], [3.15, 11.47, 11.01], [1.0, 11.88, 11.59], [3.32, 7.9, 11.54], [2.14, 9.71, 11.9], [1.18, 7.3, 11.96], [3.29, 11.5, 13.35], [4.32, 9.15, 13.26], [1.14, 10.93, 13.8], [3.16, 6.96, 13.59], [0.99, 7.36, 14.14], [2.21, 9.21, 14.52], [2.16, 11.89, 15.65], [0.02, 10.65, 15.7], [4.25, 8.22, 15.8], [2.11, 6.86, 15.86], [2.26, 9.5, 16.87], [1.32, 11.24, 17.71], [3.53, 11.91, 17.9], [1.19, 7.76, 17.67], [0.0, 9.47, 18.0], [3.29, 7.2, 17.89], [2.25, 4.07, 31.18], [2.25, 2.51, 29.0], [2.25, 4.07, 26.75], [2.25, 2.53, 24.52], [2.26, 4.09, 22.17], [2.24, 2.41, 20.16], [0.09, 5.64, 31.18], [0.09, 4.07, 29.0], [0.09, 5.64, 26.75], [0.09, 4.09, 24.47], [0.13, 5.63, 22.14], [0.1, 4.02, 19.77], [2.25, 7.2, 31.18], [2.25, 5.63, 29.0], [2.25, 7.2, 26.75], [2.26, 5.64, 24.46], [2.3, 7.2, 22.17], [2.32, 5.57, 19.89], [0.09, 8.76, 31.18], [0.09, 7.2, 29.0], [0.09, 8.76, 26.75], [0.1, 7.19, 24.46], [0.11, 8.76, 22.21], [0.18, 7.23, 20.02], [2.25, 10.33, 31.18], [2.25, 8.76, 29.0], [2.25, 10.33, 26.75], [2.26, 8.74, 24.48], [2.24, 10.3, 22.28], [2.26, 8.8, 19.84], [0.09, 11.89, 31.18], [0.09, 10.32, 29.0], [0.09, 11.89, 26.75], [0.09, 10.31, 24.52], [0.06, 11.89, 22.35], [0.09, 10.45, 20.15], [2.25, 0.95, 31.18], [2.25, 11.89, 29.0], [2.25, 0.95, 26.75], [2.24, 11.88, 24.54], [2.22, 0.94, 22.35], [2.18, 11.89, 20.12], [0.09, 2.51, 31.18], [0.09, 0.94, 29.0], [0.09, 2.51, 26.75], [0.08, 0.96, 24.54], [0.08, 2.54, 22.28], [0.04, 0.93, 20.14]], "relaxed_positions_A": [[3.35, 5.36, 7.22], [0.02, 2.96, 7.26], [1.19, 4.74, 7.39], [3.26, 0.66, 7.5], [1.12, 1.2, 7.81], [2.26, 3.03, 8.29], [2.17, 5.59, 9.28], [4.3, 4.32, 9.34], [4.31, 1.93, 9.65], [2.14, 0.71, 9.78], [2.2, 3.34, 10.68], [0.99, 5.22, 11.01], [3.16, 5.62, 11.59], [1.16, 1.64, 11.54], [4.3, 3.45, 11.9], [3.34, 1.04, 11.96], [1.18, 5.22, 13.25], [2.15, 2.81, 13.27], [3.31, 4.63, 13.63], [1.02, 0.64, 13.68], [3.17, 1.07, 14.25], [0.05, 2.94, 14.5], [4.29, 5.58, 15.38], [2.1, 4.32, 15.47], [2.15, 1.99, 15.9], [0.02, 0.76, 16.02], [0.05, 3.36, 16.85], [3.12, 5.18, 17.21], [0.9, 5.61, 17.8], [3.52, 1.71, 17.92], [2.14, 3.48, 18.02], [1.42, 0.94, 18.0], [1.19, 11.62, 7.22], [2.18, 9.21, 7.26], [3.35, 10.99, 7.39], [1.1, 6.92, 7.5], [3.28, 7.45, 7.81], [0.1, 9.29, 8.29], [0.01, 11.84, 9.28], [2.14, 10.58, 9.34], [2.15, 8.19, 9.65], [4.3, 6.96, 9.78], [0.04, 9.59, 10.68], [3.15, 11.47, 11.01], [1.0, 11.88, 11.59], [3.32, 7.9, 11.54], [2.14, 9.71, 11.9], [1.18, 7.3, 11.96], [3.29, 11.49, 13.35], [4.31, 9.12, 13.26], [1.13, 10.92, 13.78], [3.15, 6.94, 13.61], [0.99, 7.35, 14.17], [2.2, 9.21, 14.53], [2.15, 11.89, 15.63], [0.02, 10.64, 15.69], [4.24, 8.21, 15.82], [2.11, 6.88, 15.92], [2.23, 9.5, 16.89], [1.29, 11.25, 17.72], [3.5, 11.92, 17.91], [1.16, 7.77, 17.72], [-0.03, 9.49, 18.01], [3.26, 7.19, 17.97], [2.26, 4.06, 31.27], [2.27, 2.5, 29.09], [2.27, 4.06, 26.83], [2.26, 2.52, 24.59], [2.28, 4.07, 22.27], [2.26, 2.39, 20.17], [0.11, 5.63, 31.27], [0.11, 4.06, 29.09], [0.11, 5.63, 26.83], [0.11, 4.07, 24.55], [0.14, 5.61, 22.24], [0.13, 4.06, 19.91], [2.26, 7.19, 31.27], [2.27, 5.62, 29.09], [2.27, 7.19, 26.83], [2.28, 5.63, 24.55], [2.31, 7.2, 22.26], [2.34, 5.56, 19.99], [0.11, 8.75, 31.27], [0.11, 7.19, 29.09], [0.11, 8.75, 26.83], [0.12, 7.18, 24.55], [0.12, 8.76, 22.3], [0.19, 7.25, 20.08], [2.26, 10.32, 31.27], [2.27, 8.75, 29.09], [2.27, 10.32, 26.83], [2.27, 8.75, 24.56], [2.26, 10.3, 22.35], [2.28, 8.77, 19.95], [0.11, 11.88, 31.27], [0.11, 10.31, 29.09], [0.11, 11.88, 26.83], [0.1, 10.3, 24.6], [0.08, 11.89, 22.4], [0.08, 10.45, 20.18], [2.26, 0.94, 31.27], [2.27, 11.88, 29.09], [2.27, 0.94, 26.83], [2.26, 11.89, 24.6], [2.24, 0.93, 22.39], [2.19, 11.88, 20.14], [0.11, 2.5, 31.27], [0.11, 0.93, 29.09], [0.11, 2.5, 26.83], [0.1, 0.94, 24.6], [0.1, 2.52, 22.35], [0.04, 0.92, 20.16]], "largest_force_eV_per_A": 0.071}, "run_times": ["structure search with the learned potential PET-MAD and D3 (112 atoms): 252 s on 16 vCPUs (AMD EPYC).", "r²SCAN+rVV10 relaxation of a slab in our DFT code, 3 runs (48 to 112 atoms): 38 to 221 s each on 16 vCPUs (AMD EPYC).", "r²SCAN+rVV10 single point of a slab in our DFT code, 3 runs (48 to 112 atoms): 34 to 337 s each on 16 vCPUs (AMD EPYC, Intel Xeon)."]}